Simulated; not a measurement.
{"series": "Guests put into the same voids of amorphous W₆₄B₂₀N₁₆, in which only the guest changes", "guest": "Rh", "host": "amorphous W₆₄B₂₀N₁₆", "what": "One extra Rh atom, put in turn into each cell's roomiest void and the roomiest that lies 4.5 Å or more from that, and the lowest way that was found out of the place in which it comes to rest. That can be the site of a host atom, which it has pushed away. These are single hops, often uphill or with neighbours moving too, and not a path across the film.", "method": "Plane-wave PAW DFT in our DFT code, in neutral cells at the host's own lattice, with a Gaussian smearing of 0.1 eV and no vibrational terms. r²SCAN relaxed the atoms to about 0.025 eV/Å, and ran climbing-image elastic bands to 0.06, at the one k-point (¼, ¼, ¼) and without the program's default test that a top has only one unstable direction. Its energies are single points with a search for lower electronic states, on a shifted 2×2×2 mesh, with a smooth cutoff centred on 510 eV, and are extrapolated to no smearing. PBEsol and RPBE have the same structures, scaled to the host's volume in that functional, with no relaxation or search of their own, so a very low barrier can come out negative. They start from r²SCAN's state, or for a foreign guest from V to Ni afresh, with a moment on it.", "search": "The learned potential PET-MAD-S 1.6 let the guest fall, up to six times, to any lower state that it found within 2 Å or behind a barrier under 0.3 eV. It then pulled it in up to 16 directions until it rested in a well 2 Å or more away, and relaxed up to six of those paths. r²SCAN ran up to four of the lowest. From r²SCAN's start, another learned potential then made bands to up to 32 points around the guest, and r²SCAN ran up to three of the lowest. Where r²SCAN met a lower start, both searches proposed again from there, for up to six rounds in all. r²SCAN's lowest band from the last start that moves the guest 1.8 Å or more is given, with any that ends in a well preferred. In 2 of the voids a like guest's result pointed to a much lower path or site, so its path, or its whole structure with this guest in its place, was tried too, with more rounds from any lower start. ", "definitions": "The solution energy is the cell's with the guest, less the host's and that of an atom of the guest's element. Where the host relaxed to a lower state once the guest was taken out, that state is the reference (host_settled_by_eV). The barrier is the path's top over its start, and the top over the element is the sum of those two. Any settling of the glass along the path counts in its top and end. An element's reference is its crystal, relaxed in each functional: face-centred cubic Rh. A rate is (kT/h) exp(−barrier/kT), with that prefactor assumed, for a guest that is already at the start. It ignores the hop back, and so is no rate of diffusion. Neighbours lie within 0.45 Å of the sum of the two covalent radii. Charges and volumes are Bader's, and are null where the program warned of unstable basins at or beside the guest, and for Be, whose charges proved erratic. Moments are Hirshfeld's, and in a host that is otherwise no magnet a small one on the cell alone may be an artefact. atoms_near lists those within 3.6 Å of the guest, by their x, y and z from it in Å. band is at the one k-point, and gives each image's distance of the guest from its start in Å, and its energy in eV. Of the other bands, an unfinished one was usually stopped as too high, so its top is no saddle, and one to no well ends under 0.05 eV below its top. band's_warnings are the program's own codes. estimated_change_at_a_relaxed_volume_eV comes from the pressures and the bulk modulus, and isn't included in any value.", "lab_check": "This missed its check. It rests on three loose measurements of Cu's activation energy, with a mark of 25% on average. The last probably includes the energy of solution, and our mean top over the element is 58% under it. We found no value that we could use for amorphous Ta–N, Ta–Si–N, Ti–Si–N, W–N or a carbide. In 32 scored cases in metallic glasses the same barrier was on average 53% off, and too low in all. So these single hops' barriers and rates shouldn't be taken for those of long-range diffusion. No solution energy was checked.", "known_errors": "Sites differ, so in nitrides and carbides a case's mean solution energy has a standard error of about 0.24 eV (34% of its typical size), and its mean barrier one of 0.23 eV (18%). In other hosts those are 0.16 eV (26%) and 0.18 eV (16%). A missed path leaves a barrier too high, and a missed site leaves a solution energy too high and usually its barrier too low. A settling of the glass that no run exposed counts as binding, and leaves a solution energy too low. The later rounds of the search lowered the first round's top by over 0.1 eV in 161 of 791 voids. In 5% of hops the motion across the top is chiefly the host's, so the barrier of the guest's own step may differ. In 15 cases, a search twice as hard from another seed moved 90 solution energies by a mean of 0.24 eV (31% of their mean size): 22 down and 14 up by over 0.1 eV, and at worst by 2.0. It moved 88 barriers by a mean of 0.29 eV (22% of their mean size): 22 down and 24 up by over 0.1 eV, and at worst by 2.5. It moved those 15 cases' mean barriers by a mean of 0.16 eV (12% of their mean size). Going from the one k-point to the mesh moved 1309 barriers of voids and vacancies by a mean of 0.05 eV (5% of their mean size), and a 3×3×3 mesh then moved 16 voids' barriers by a mean of 0.02 eV (1% of their mean size). VASP's r²SCAN, on the same structures, differed from 23 barriers by a mean of 0.005 eV (0.5% of their mean size). The test of a top's order left 13 voids' barriers unchanged, 12 of them in metallic glasses. Three more, in trial cells of nitrides, gave no comparison, as the repeat found a lower start. No larger cell was tried.", "the_host": {"cells": "3 periodic cells with no surface, chosen from four or five for a low energy and no strong Bragg peak, though so small a cell can be partly ordered or demixed. Learned potentials quenched them from the melt (NEP89, under 1 GPa, at about 10 and 200 K/ps; PET-MAD-S 1.6 at about 400 K/ps), with springs to keep hot anions from pairing. The learned PET-MAD-S 1.6 annealed each briefly and kept whichever of 630 or more local disturbances, swaps of unlike atoms among them, lowered it, and r²SCAN relaxed it to about zero stress. Such a glass can still settle further, and a deposited film can be more porous, less pure or crystalline.", "atoms_in_a_cell": {"B": 22, "N": 18, "W": 70}, "in_r²SCAN_without_spin": {"density_g_cm3": 16.06, "one_cell's_rough_bulk_modulus_GPa": 290, "states_at_the_Fermi_level_per_eV_and_atom": 0.43, "mean_Bader_charges_e": {"B": -0.95, "N": -1.54, "W": 0.7}}}, "over_the_voids": {"solution_energy_eV": {"count": 6, "mean": {"r²SCAN": -0.26, "PBEsol": -0.31, "RPBE": -0.2}, "r²SCAN's_standard_error": 0.28, "methods'_agreement_beyond_0.05_eV": {"on_each_member's_sign": {"agree": 5, "disagree": 0, "too_close_to_tell": 1}, "on_each_pair's_order": {"agree": 14, "disagree": 0, "too_close_to_tell": 1}}}, "barrier_eV": {"count": 6, "mean": {"r²SCAN": 1.93, "PBEsol": 1.9, "RPBE": 1.81}, "r²SCAN's_range": [2.48], "r²SCAN's_standard_error": 0.23, "methods'_agreement_beyond_0.05_eV": {"on_each_member's_sign": {"agree": 6, "disagree": 0}, "on_each_pair's_order": {"agree": 12, "disagree": 1, "too_close_to_tell": 2}}}, "top_over_the_element_eV": {"count": 6, "mean": {"r²SCAN": 1.67, "PBEsol": 1.59, "RPBE": 1.6}, "r²SCAN's_range": [1.11, 2.38], "r²SCAN's_standard_error": 0.2, "methods'_agreement_beyond_0.05_eV": {"on_each_member's_sign": {"agree": 6, "disagree": 0}, "on_each_pair's_order": {"agree": 14, "disagree": 0, "too_close_to_tell": 1}}}}, "voids": [{"cell": 1, "end_over_start_eV": {"PBEsol": 0.77, "RPBE": 0.62}, "log10_of_the_hop's_rate_per_s": {"100 °C": {"r²SCAN": -19.4, "PBEsol": -20.0, "RPBE": -18.0, "spread": 2.0}, "400 °C": {"r²SCAN": -4.8, "PBEsol": -5.1, "RPBE": -4.0, "spread": 1.1}}, "in_r²SCAN": {"start's_distance_from_the_void_Å": 0.3, "at_the_start": {"neighbours": {"N": {"count": 1, "shortest_Å": 2.04, "mean_Å": 2.04}, "W": {"count": 9, "shortest_Å": 2.5, "mean_Å": 2.8}}, "charge_e": -0.57, "volume_Å³": 15.7, "moment_μB": 0.0}, "host_atoms_displaced_over_1_Å_at_the_start": {"B": 2}, "rise_in_the_cell's_pressure_on_insertion_GPa": 2.32, "estimated_change_at_a_relaxed_volume_eV": {"solution_energy": -0.09, "barrier": -0.16}, "at_the_top": {"neighbours": {"N": {"count": 2, "shortest_Å": 2.06, "mean_Å": 2.21}, "W": {"count": 7, "shortest_Å": 2.45, "mean_Å": 2.78}}, "charge_e": -0.2, "volume_Å³": 16.7, "moment_μB": 0.0, "atoms_near": "N -1.66 -1.02 -0.67; N 1.19 1.93 -0.63; W 2.35 0.56 0.42; W -1.64 -1.69 1.21; W -2.62 0.66 -0.24; W -0.67 2.32 -1.25; N 2.20 -1.38 0.93; W -0.49 -2.32 -1.60; W 0.59 2.49 1.33; B 0.11 -2.91 0.51; N -1.93 1.02 -2.21; W 2.13 -2.17 -0.93; B 1.74 1.18 2.62; W 1.61 -1.22 2.85"}, "moving_most_across_the_top": "the guest", "at_the_end": {"neighbours": {"B": {"count": 1, "shortest_Å": 2.29, "mean_Å": 2.29}, "N": {"count": 2, "shortest_Å": 2.22, "mean_Å": 2.24}, "W": {"count": 10, "shortest_Å": 2.64, "mean_Å": 2.92}}, "charge_e": -0.26, "volume_Å³": 15.1, "moment_μB": 0.0}, "jump_Å": 3.33, "neighbours_left_behind": 7, "other_atoms_that_moved_over_1_Å": ["W 2.2", "N 1.1"], "band": [[0.0, 0.0], [0.0, 0.2], [0.1, 0.95], [0.1, 2.06], [0.1, 1.12], [0.1, 0.84], [0.8, 1.56], [1.6, 2.18], [2.6, 1.73], [3.3, 1.11], [3.3, 0.7]], "other_bands'_tops_eV": ["3.01 (unfinished)", "3.50 (unfinished)", "3.51 (unfinished)", "3.64 (unfinished)", "3.98 (unfinished)", "4.83 (unfinished)"], "moved_with_spin": false, "rise_in_the_cell's_pressure_from_start_to_top_GPa": 1.64}}, {"cell": 1, "solution_energy_eV": {"PBEsol": -1.09, "RPBE": -0.85}, "barrier_eV": {"r²SCAN": 2.41, "PBEsol": 2.28, "RPBE": 2.14}, "top_over_the_element_eV": {"r²SCAN": 1.26, "PBEsol": 1.19, "RPBE": 1.29}, "end_over_start_eV": {"r²SCAN": 1.33, "PBEsol": 1.18, "RPBE": 1.23}, "log10_of_the_hop's_rate_per_s": {"100 °C": {"r²SCAN": -19.7, "PBEsol": -17.9, "RPBE": -16.1, "spread": 3.6}, "400 °C": {"r²SCAN": -4.9, "PBEsol": -3.9, "RPBE": -2.9, "spread": 2.0}}, "in_r²SCAN": {"start's_distance_from_the_void_Å": 1.6, "at_the_start": {"neighbours": {"N": {"count": 1, "shortest_Å": 2.14, "mean_Å": 2.14}, "W": {"count": 9, "shortest_Å": 2.47, "mean_Å": 2.8}}, "charge_e": -0.63, "volume_Å³": 16.1, "moment_μB": 0.0}, "host_atoms_displaced_over_1_Å_at_the_start": {"B": 2, "N": 3, "W": 1}, "rise_in_the_cell's_pressure_on_insertion_GPa": 1.96, "estimated_change_at_a_relaxed_volume_eV": {"solution_energy": -0.06, "barrier": -0.03}, "at_the_top": {"neighbours": {"B": {"count": 1, "shortest_Å": 2.3, "mean_Å": 2.3}, "N": {"count": 1, "shortest_Å": 2.15, "mean_Å": 2.15}, "W": {"count": 9, "shortest_Å": 2.47, "mean_Å": 2.88}}, "charge_e": -0.34, "volume_Å³": 15.3, "moment_μB": 0.0}, "moving_most_across_the_top": "the guest", "at_the_end": {"neighbours": {"B": {"count": 1, "shortest_Å": 2.1, "mean_Å": 2.1}, "N": {"count": 1, "shortest_Å": 2.13, "mean_Å": 2.13}, "W": {"count": 9, "shortest_Å": 2.45, "mean_Å": 2.84}}, "charge_e": -0.6, "volume_Å³": 16.1, "moment_μB": 0.0}, "jump_Å": 1.84, "neighbours_left_behind": 5, "other_atoms_that_moved_over_1_Å": ["W 1.8", "W 1.6", "W 1.3"], "band": [[0.0, 0.0], [0.2, 0.29], [0.5, 1.69], [0.8, 2.05], [1.1, 2.33], [1.5, 2.04], [1.7, 1.74], [1.8, 1.51], [1.8, 1.4], [1.8, 1.41], [1.8, 1.34]], "other_bands'_tops_eV": ["2.65 (unfinished)", "2.90 (unfinished)", "3.64 (unfinished)", "3.89 (unfinished)", "4.24 (unfinished)"], "moved_with_spin": false, "rise_in_the_cell's_pressure_from_start_to_top_GPa": 0.46}}, {"cell": 2, "solution_energy_eV": {"r²SCAN": -0.27, "PBEsol": -0.35, "RPBE": -0.33}, "barrier_eV": {"r²SCAN": 1.38, "PBEsol": 1.13, "RPBE": 1.29}, "top_over_the_element_eV": {"r²SCAN": 1.11, "PBEsol": 0.78, "RPBE": 0.96}, "end_over_start_eV": {"r²SCAN": 0.8, "PBEsol": 0.69, "RPBE": 0.75}, "log10_of_the_hop's_rate_per_s": {"100 °C": {"r²SCAN": -5.8, "PBEsol": -2.4, "RPBE": -4.6, "spread": 3.4}, "400 °C": {"r²SCAN": 2.8, "PBEsol": 4.7, "RPBE": 3.5, "spread": 1.9}}, "in_r²SCAN": {"start's_distance_from_the_void_Å": 1.4, "at_the_start": {"neighbours": {"B": {"count": 1, "shortest_Å": 2.34, "mean_Å": 2.34}, "N": {"count": 1, "shortest_Å": 2.07, "mean_Å": 2.07}, "W": {"count": 9, "shortest_Å": 2.53, "mean_Å": 2.84}}, "charge_e": -0.65, "volume_Å³": 16.1, "moment_μB": 0.0, "atoms_near": "N 1.11 1.74 0.12; B 0.67 -1.54 1.62; W -0.09 0.30 2.51; W -1.51 0.15 -2.06; W -0.10 -2.65 -0.15; W 2.10 0.80 -1.45; W -1.99 1.68 0.84; W -2.50 -1.02 0.59; W -0.21 2.43 -1.39; N 3.19 -0.63 -0.41; W 2.78 1.57 1.17; W 0.24 3.09 1.48"}, "host_atoms_displaced_over_1_Å_at_the_start": {"N": 1}, "rise_in_the_cell's_pressure_on_insertion_GPa": 3.52, "estimated_change_at_a_relaxed_volume_eV": {"solution_energy": -0.2, "barrier": 0.08}, "at_the_top": {"neighbours": {"B": {"count": 1, "shortest_Å": 2.08, "mean_Å": 2.08}, "N": {"count": 2, "shortest_Å": 2.08, "mean_Å": 2.31}, "W": {"count": 8, "shortest_Å": 2.51, "mean_Å": 2.89}}, "charge_e": -0.39, "volume_Å³": 15.8, "moment_μB": 0.0}, "moving_most_across_the_top": "the guest", "at_the_end": {"neighbours": {"B": {"count": 1, "shortest_Å": 2.04, "mean_Å": 2.04}, "N": {"count": 1, "shortest_Å": 2.09, "mean_Å": 2.09}, "W": {"count": 8, "shortest_Å": 2.54, "mean_Å": 2.74}}, "charge_e": -0.55, "volume_Å³": 15.6, "moment_μB": 0.0}, "jump_Å": 2.01, "neighbours_left_behind": 6, "other_atoms_that_moved_over_1_Å": [], "band": [[0.0, 0.0], [0.1, 0.29], [0.6, 1.03], [1.2, 1.45], [1.8, 1.07], [2.0, 1.02], [2.0, 0.95]], "other_bands'_tops_eV": ["1.45", "1.45", "4.03 (unfinished)"], "moved_with_spin": false, "rise_in_the_cell's_pressure_from_start_to_top_GPa": -0.79}}, {"cell": 2, "solution_energy_eV": {"r²SCAN": -0.09, "PBEsol": -0.04, "RPBE": -0.15}, "barrier_eV": {"r²SCAN": 2.48, "PBEsol": 2.46, "RPBE": 2.31}, "top_over_the_element_eV": {"r²SCAN": 2.38, "PBEsol": 2.41, "RPBE": 2.16}, "end_over_start_eV": {"r²SCAN": 2.32, "PBEsol": 2.22, "RPBE": 2.18}, "log10_of_the_hop's_rate_per_s": {"100 °C": {"r²SCAN": -20.5, "PBEsol": -20.3, "RPBE": -18.3, "spread": 2.2}, "400 °C": {"r²SCAN": -5.4, "PBEsol": -5.2, "RPBE": -4.1, "spread": 1.3}}, "in_r²SCAN": {"start's_distance_from_the_void_Å": 1.1, "at_the_start": {"neighbours": {"B": {"count": 2, "shortest_Å": 2.06, "mean_Å": 2.07}, "W": {"count": 9, "shortest_Å": 2.53, "mean_Å": 2.83}}, "charge_e": -0.83, "volume_Å³": 15.7, "moment_μB": 0.0}, "host_atoms_displaced_over_1_Å_at_the_start": {"W": 1}, "rise_in_the_cell's_pressure_on_insertion_GPa": 3.82, "estimated_change_at_a_relaxed_volume_eV": {"solution_energy": -0.24, "barrier": -0.12}, "at_the_top": {"neighbours": {"B": {"count": 2, "shortest_Å": 1.91, "mean_Å": 2.1}, "N": {"count": 1, "shortest_Å": 2.3, "mean_Å": 2.3}, "W": {"count": 8, "shortest_Å": 2.5, "mean_Å": 2.79}}, "charge_e": -0.59, "volume_Å³": 15.4, "moment_μB": 0.0}, "moving_most_across_the_top": "the guest", "at_the_end": {"neighbours": {"B": {"count": 2, "shortest_Å": 1.94, "mean_Å": 2.01}, "N": {"count": 1, "shortest_Å": 2.15, "mean_Å": 2.15}, "W": {"count": 9, "shortest_Å": 2.48, "mean_Å": 2.79}}, "charge_e": -0.61, "volume_Å³": 15.0, "moment_μB": 0.0}, "jump_Å": 2.32, "neighbours_left_behind": 6, "other_atoms_that_moved_over_1_Å": [], "band": [[0.0, 0.0], [0.4, 0.57], [1.2, 2.5], [1.6, 2.54], [1.9, 2.3], [2.0, 2.43], [2.3, 2.48]], "band's_warnings": ["neb_end_point"], "other_bands'_tops_eV": ["2.54", "3.94 (unfinished)", "5.03 (unfinished)", "5.99 (unfinished)"], "moved_with_spin": false, "rise_in_the_cell's_pressure_from_start_to_top_GPa": 0.89}}, {"cell": 3, "took_the_site_of_a_host_atom": "B", "solution_energy_eV": {"r²SCAN": 0.32, "PBEsol": 0.15, "RPBE": 0.4}, "barrier_eV": {"r²SCAN": 1.65, "PBEsol": 1.7, "RPBE": 1.55}, "top_over_the_element_eV": {"r²SCAN": 1.98, "PBEsol": 1.84, "RPBE": 1.95}, "end_over_start_eV": {"r²SCAN": 1.46, "PBEsol": 1.58, "RPBE": 1.4}, "log10_of_the_hop's_rate_per_s": {"100 °C": {"r²SCAN": -9.4, "PBEsol": -10.0, "RPBE": -8.0, "spread": 2.0}, "400 °C": {"r²SCAN": 0.8, "PBEsol": 0.4, "RPBE": 1.5, "spread": 1.1}}, "in_r²SCAN": {"start's_distance_from_the_void_Å": 1.4, "at_the_start": {"neighbours": {"B": {"count": 1, "shortest_Å": 2.07, "mean_Å": 2.07}, "N": {"count": 1, "shortest_Å": 2.3, "mean_Å": 2.3}, "W": {"count": 9, "shortest_Å": 2.64, "mean_Å": 2.86}}, "charge_e": -0.49, "volume_Å³": 15.4, "moment_μB": 0.0}, "host_atoms_displaced_over_1_Å_at_the_start": {"B": 1, "W": 1}, "rise_in_the_cell's_pressure_on_insertion_GPa": 1.85, "estimated_change_at_a_relaxed_volume_eV": {"solution_energy": -0.05, "barrier": -0.08}, "at_the_top": {"neighbours": {"N": {"count": 2, "shortest_Å": 2.03, "mean_Å": 2.15}, "W": {"count": 7, "shortest_Å": 2.48, "mean_Å": 2.81}}, "charge_e": -0.27, "volume_Å³": 16.4, "moment_μB": 0.0}, "moving_most_across_the_top": "the guest", "at_the_end": {"neighbours": {"B": {"count": 1, "shortest_Å": 2.4, "mean_Å": 2.4}, "N": {"count": 2, "shortest_Å": 1.99, "mean_Å": 2.16}, "W": {"count": 7, "shortest_Å": 2.42, "mean_Å": 2.81}}, "charge_e": -0.29, "volume_Å³": 16.7, "moment_μB": 0.0}, "jump_Å": 2.02, "neighbours_left_behind": 6, "other_atoms_that_moved_over_1_Å": ["B 1.9", "W 1.1"], "band": [[0.0, 0.0], [0.1, 0.16], [0.1, 0.5], [0.1, 0.58], [0.9, 1.36], [1.6, 1.61], [2.0, 1.4]], "other_bands'_tops_eV": ["1.96", "2.50 (unfinished)", "2.60 (unfinished)", "2.70 (unfinished)", "2.80 (unfinished)"], "moved_with_spin": false, "rise_in_the_cell's_pressure_from_start_to_top_GPa": 1.12}}, {"cell": 3, "solution_energy_eV": {"PBEsol": 0.4, "RPBE": 0.56}, "barrier_eV": {"PBEsol": 1.42, "RPBE": 1.26}, "top_over_the_element_eV": {"PBEsol": 1.82, "RPBE": 1.82}, "end_over_start_eV": {"PBEsol": 0.77, "RPBE": 0.53}, "log10_of_the_hop's_rate_per_s": {"100 °C": {"r²SCAN": -4.2, "PBEsol": -6.3, "RPBE": -4.2, "spread": 2.1}, "400 °C": {"r²SCAN": 3.7, "PBEsol": 2.5, "RPBE": 3.7, "spread": 1.2}}, "in_r²SCAN": {"start's_distance_from_the_void_Å": 0.1, "at_the_start": {"neighbours": {"B": {"count": 2, "shortest_Å": 2.2, "mean_Å": 2.22}, "N": {"count": 2, "shortest_Å": 2.01, "mean_Å": 2.15}, "W": {"count": 8, "shortest_Å": 2.51, "mean_Å": 2.73}}, "charge_e": -0.4, "volume_Å³": 13.7, "moment_μB": 0.0}, "host_atoms_displaced_over_1_Å_at_the_start": {"N": 1}, "rise_in_the_cell's_pressure_on_insertion_GPa": 2.17, "estimated_change_at_a_relaxed_volume_eV": {"solution_energy": -0.07, "barrier": -0.02}, "at_the_top": {"neighbours": {"B": {"count": 1, "shortest_Å": 2.05, "mean_Å": 2.05}, "N": {"count": 1, "shortest_Å": 2.21, "mean_Å": 2.21}, "W": {"count": 9, "shortest_Å": 2.45, "mean_Å": 2.85}}, "charge_e": -0.56, "volume_Å³": 15.1, "moment_μB": 0.0}, "moving_most_across_the_top": "W, 2.4 Å from the guest", "at_the_end": {"neighbours": {"B": {"count": 3, "shortest_Å": 2.07, "mean_Å": 2.31}, "W": {"count": 9, "shortest_Å": 2.57, "mean_Å": 2.91}}, "charge_e": -0.64, "volume_Å³": 16.9, "moment_μB": 0.0}, "jump_Å": 2.34, "neighbours_left_behind": 7, "other_atoms_that_moved_over_1_Å": ["W 2.1"], "band": [[0.0, 0.0], [0.0, 0.06], [0.0, 0.14], [0.2, 0.5], [0.4, 0.92], [0.7, 1.23], [0.9, 0.96], [1.2, 0.69], [1.5, 0.68], [2.0, 0.74], [2.3, 0.55]], "other_bands'_tops_eV": ["1.77 (unfinished)", "1.85 (unfinished)", "1.92 (unfinished)", "2.42 (unfinished)", "2.50 (unfinished)"], "moved_with_spin": false, "rise_in_the_cell's_pressure_from_start_to_top_GPa": 0.23}}], "run_times": ["a search for paths on the learned potential PET-MAD-S 1.6 (111 atoms): 10,310 s on 16 vCPUs (AMD EPYC).", "r²SCAN relaxations and elastic bands in our DFT code, for a guest in a void, 21 runs (111 atoms): 37 to 156 s each on one H200.", "searches for saddles and their ends with a learned potential, and not DFT, 13 runs (111 atoms): 50 to 212 s each on one shared H100.", "a search for paths on the learned potential PET-MAD-S 1.6, 6 runs (111 atoms): 1,333 to 3,404 s each on 4 vCPUs (AMD EPYC, AMD EPYC 9755, Intel Xeon).", "r²SCAN relaxations and elastic bands in our DFT code, for a guest in a void, 6 runs (111 atoms): 34 to 77 s each on one H100.", "searches for lower electronic states, and single points in r²SCAN, PBEsol and RPBE, in our DFT code, 2 runs (111 atoms): 83 to 85 s each on one H100.", "searches for lower electronic states, and single points in r²SCAN, PBEsol and RPBE, in our DFT code, 7 runs (110 to 111 atoms): 34 to 104 s each on one H200.", "r²SCAN relaxation of an element's crystal in our DFT code (1 atoms): 9 s on 8 vCPUs (AMD EPYC).", "PBEsol relaxation of an element's crystal in our DFT code (1 atoms): 7 s on 8 vCPUs (AMD EPYC).", "RPBE relaxation of an element's crystal in our DFT code (1 atoms): 9 s on 8 vCPUs (AMD EPYC)."]}